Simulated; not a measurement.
{"formula": "EuCdGeSe4", "space_group": "Ama2", "property": "relaxed structure and ground state", "method": {"name": "vdW-DF2", "program": "VASP 6.6.1", "in_general": "The crystal is relaxed with density functional theory in VASP, a plane-wave PAW code, using vdW-DF2, a nonlocal van der Waals functional, with spin. DFT starts from a learned potential's guess (PET-MAD or PET-OMat) where that lies near the starting structure, and from the starting structure too where the guess goes far. A few collinear magnetic orders are tried wherever a moment survives, and the relaxation keeps the starting symmetry unless such an order lowers it. All this is at 0 K, for perfectly ordered crystals, without zero-point energy, spin–orbit coupling or a Hubbard U. VASP gives the energies, forces and stresses, and our own optimiser moves the atoms and the cell, with the stress corrected for the finite cutoff.", "caveats": ["The ground state's runs didn't search the filling of the open d or f shell, so a state of lower energy, perhaps with a gap, may have been missed."]}, "caution": "Some of these results are doubtful; see the notes after them.", "structure": {"cell": {"a": 11.072, "b": 11.018, "c": 6.968}, "sites": [["Eu", "4a", 0, 0, 0], ["Cd", "4b", 0.25, 0.1633, 0.4447], ["Ge", "4b", 0.25, 0.2841, 0.9939], ["Se", "4b", 0.25, 0.0875, 0.8122], ["Se", "4b", 0.25, 0.4389, 0.7419], ["Se", "8c", 0.0715, 0.2687, 0.2107]], "relaxed_in": "vdW-DF2", "starting_structure": "a measured one from the Crystallography Open Database", "before_relaxation": {"space_group": "Ama2", "cell": {"a": 10.752, "b": 10.627, "c": 6.674}, "sites": [["Eu", "4a", 0, 0, 0], ["Cd", "4b", 0.25, 0.1682, 0.4393], ["Ge", "4b", 0.25, 0.2798, 0.9868], ["Se", "4b", 0.25, 0.0885, 0.8016], ["Se", "4b", 0.25, 0.4365, 0.7431], ["Se", "8c", 0.0749, 0.2696, 0.2008]]}}, "values": {"volume_Å3_per_atom": 30.36, "density_g_per_cm3": 5.1, "formation_energy_eV_per_atom": -0.871, "band_gap_eV": 0.0, "magnetic_order": "antiferromagnetic", "net_spin_moment_μB_per_formula_unit": 0.0, "largest_atomic_spin_moment_μB": 6.79}, "measured": ["The calculation began from the structure of COD 7701945 (Xing et al., Dalton Transactions, 2019, doi:10.1039/C9DT03755A)."], "notes_on_the_results": {"notes": ["Relaxed EuCdGeSe₄: space group Ama2, 14 atoms in the primitive cell, 30.36 Å³ per atom, 5.10 g/cm³", "Neighbours: Eu has 8 Se at 3.21 to 3.40 Å. Cd has 4 Se (1 at 2.69, 2 at 2.81 and 1 at 2.85 Å) [CdSe₄, with angles of 89, 94, 102 and 133°]. Ge has 4 Se (1 at 2.45, 2 at 2.49 and 1 at 2.51 Å) [GeSe₄ tetrahedron, angles 104 to 119°]. Se1 has 1 Ge at 2.51 Å, 1 Cd at 2.69 Å (Ge–Se–Cd 102°) and 2 Eu at 3.21 Å. Se2 has 1 Ge at 2.45 Å, 1 Cd at 2.85 Å (Ge–Se–Cd 104°) and 2 Eu at 3.31 Å. Se3 has 1 Ge at 2.49 Å, 1 Cd at 2.81 Å (Ge–Se–Cd 80°) and 2 Eu at 3.34 and 3.40 Å. The shortest Cd–Ge distance is 3.41 Å.", "Formation energy: −0.871 eV per atom, from bcc Eu (space group Im-3m, antiferromagnetic in vdW-DF2), hcp Cd (space group P6_3/mmc), Ge (space group Fd-3m) and trigonal Se (space group P3_121).", "Magnetism: antiferromagnetic, with no net moment. Spins are opposed in all of the Eu–Eu pairs at 5.54 Å and in none at 6.52 Å. The spins form alternating (100) layers, 5.5 Å apart. The pairs that Se bridges at over 140° are Eu–Se–Eu at 6.52 Å (150°), all parallel. The moments within atomic spheres, whose radii are about 0.4 of each atom's shortest bond and so grow with it, are Eu ±6.79 μB.", "This is the lowest state found from nine collinear starts. On the structure relaxed from parallel spins, rougher runs with fewer k-points give the states these energies in meV per Eu, by the share of Eu–Eu pairs that are opposed: all at 5.54 Å and half at 6.52 Å, −4.6; half at 5.54 Å and all at 6.52 Å, −4.3; this order (all at 5.54 Å and none at 6.52 Å), −4.1; half at 5.54 Å and half at 6.52 Å, −4.1; parallel, 0. With each relaxed and with the full k-points, this state lies 4.6 meV per Eu below parallel spins. The order that is lowest in the list has no final run to set against this one, so the pattern of the opposed spins is in doubt. The list leaves out further states, from −3.6 up.", "Band gap (vdW-DF2): none, or under 0.05 eV, as the valence and conduction bands touch or nearly do. They are at most 0.04 eV apart, and the search goes no further. The density of states at the Fermi level, averaged over about 0.1 eV, is 0.21 per eV per atom. But vdW-DF2 puts europium's filled 4f states too high, which often closes a gap. The electrons here nearly fill whole bands, so the real crystal may well be a semiconductor."], "on_the_method": {"caveats": ["The density of states at the Fermi level, averaged over about 0.1 eV, is 0.21 per eV per atom. But vdW-DF2 puts europium's filled 4f states too high, which often closes a gap.", "The order that is lowest in the list has no final run to set against this one, so the pattern of the opposed spins is in doubt."]}}, "run_times": {"this_calculation": ["The learned potential PET-OMat, first guess at the structure, which DFT may not use (14 atoms): 11 s on 4 vCPUs (AMD EPYC).", "VASP, vdW-DF2 single point, 11 runs (14 atoms, spin-polarised): from 2.6 min (16 k-points, light settings) to 12 min (120 k-points) on 16 vCPUs, summing to 71 min.", "VASP, vdW-DF2 single point, 8 runs (28 atoms, spin-polarised): from 11 min (32 k-points, light settings) to 24 min (60 k-points) on 32 vCPUs, summing to 2.4 h.", "The learned potential PET-OMat, finite-difference Hessian to precondition DFT's relaxation, 3 runs: from 9 s (14 atoms) to 14 s (28 atoms) on 4 vCPUs, summing to 35 s.", "VASP, vdW-DF2 relaxation, 2 runs (14 atoms, 48 k-points, spin-polarised): 12 min (3 steps) and 20 min (4 steps) on 16 vCPUs (AMD EPYC).", "VASP, vdW-DF2 relaxation (28 atoms, 24 k-points, spin-polarised, 4 steps): 44 min on 32 vCPUs (AMD EPYC).", "VASP, vdW-DF2 single point with band energies (14 atoms, 120 k-points, bands at 99 k-points, spin-polarised): 29 min on 16 vCPUs (AMD EPYC).", "Together these used 136 vCPU-hours."]}}